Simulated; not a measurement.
{"formula": "C14H9Cl3N2OS", "space_group": "P-1", "property": "spin–orbit splittings at the band edges", "method": {"name": "r²SCAN with spin–orbit coupling", "program": "dft", "known_error": "In our tests on 11 semiconductors with no atom heavier than tellurium, r²SCAN's split-off energies were typically 5% under the measured ones (in Carrier and Wei, arXiv:cond-mat/0403409), while its gaps are usually too narrow, and its spin splittings have had only one test against measurement (Sakano et al., arXiv:1205.3005)."}, "notes": ["The bands, and so the gap, were made self-consistent with spin–orbit coupling, with no atom moved.", "The crystal has an inversion, which with time reversal keeps every level twofold, so no band's spins are split.", "Coordinates of k are in the reciprocal axes of the conventional cell.", "The remaining notes are on the crystal's structure and ground state.", "In a crystal of molecules, the gap in r²SCAN+rVV10 was typically 35 to 45% narrower than by G₀W₀ in our tests."], "values": {"r²SCAN_gap_without_the_coupling_eV": 3.2, "r²SCAN_gap_with_the_coupling_eV": 3.2, "valence_top_at": "near k = (0.04, 0.42, 0.42)", "conduction_bottom_at": "zone-boundary point k = (0, 0.5, 0)", "valence_spin_splitting_meV": 0, "valence_spin_splitting_coefficient_α_eV_Å": 0, "conduction_spin_splitting_meV": 0, "conduction_spin_splitting_coefficient_α_eV_Å": 0}, "structure": {"cell": {"a": 7.116, "b": 8.525, "c": 12.665, "alpha": 78.66, "beta": 76.67, "gamma": 82.54}, "sites": [["C", "2i", 0.0054, 0.28, 0.3294], ["C", "2i", 0.0477, 0.6898, 0.772], ["C", "2i", 0.1071, 0.8124, 0.5818], ["C", "2i", 0.2126, 0.7482, 0.7862], ["C", "2i", 0.2189, 0.278, 0.7548], ["C", "2i", 0.2717, 0.8733, 0.5933], ["C", "2i", 0.2706, 0.8318, 0.0568], ["C", "2i", 0.2802, 0.7107, 0.8931], ["C", "2i", 0.3109, 0.2611, 0.8422], ["C", "2i", 0.3235, 0.8397, 0.695], ["C", "2i", 0.325, 0.3191, 0.6485], ["C", "2i", 0.3894, 0.6717, 0.2847], ["C", "2i", 0.4802, 0.6553, 0.3727], ["C", "2i", 0.4939, 0.7141, 0.1777], ["H", "2i", 0.0664, 0.8376, 0.5024], ["H", "2i", 0.0678, 0.2566, 0.7692], ["H", "2i", 0.1354, 0.3263, 0.3368], ["H", "2i", 0.1054, 0.9065, 0.9396], ["H", "2i", 0.2319, 0.2284, 0.9263], ["H", "2i", 0.2378, 0.6505, 0.2994], ["H", "2i", 0.3588, 0.9454, 0.5238], ["H", "2i", 0.4007, 0.6227, 0.4564], ["H", "2i", 0.4594, 0.6375, 0.0362], ["O", "2i", 0.3929, 0.5934, 0.913], ["N", "2i", 0.2118, 0.8206, 0.9614], ["N", "2i", 0.4084, 0.7216, 0.0857], ["S", "2i", 0.1698, 0.9819, 0.125], ["Cl", "2i", 0.0984, 0.4184, 0.1163], ["Cl", "2i", 0.209, 0.3381, 0.539], ["Cl", "2i", 0.4709, 0.0874, 0.2886]], "relaxed_in": "r²SCAN+rVV10", "starting_structure": "a measured one from the Crystallography Open Database"}, "ground_state": {"method": "r²SCAN+rVV10", "program": "dft", "energy_above_hull_meV_per_atom": 292, "magnetic_order": "none"}, "notes_on_the_results": {"notes": ["Without the coupling, neither edge is a threefold level that lies clear of the other bands, so no split-off energy is given.", "The remaining notes are on the crystal's structure and ground state.", "Its volume ends 5% smaller than in the measured structure from which it began. The calculation leaves out thermal and zero-point expansion."]}, "run_times": {"this_property": ["r²SCAN single point, 2 runs (60 atoms): 12 s (18 k-points) and 33 s (72 k-points) on 16 vCPUs (Intel Xeon).", "r²SCAN single point with band energies, 2 runs (60 atoms, 18 k-points): 70 s (bands at 29 k-points) and 86 s (bands at 86 k-points) on 16 vCPUs (Intel Xeon).", "r²SCAN+SOC single point with band energies (60 atoms, 18 k-points, with a search for the band edges over many further k-points): 34 s on 16 vCPUs (Intel Xeon).", "Together these used 63 vCPU-minutes."]}}